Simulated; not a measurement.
{"formula": "CaNi3(P2O7)2", "space_group": "P2_1/c", "property": "band gap", "method": {"name": "HSE06, without phonons or spin–orbit coupling", "program": "dft", "known_error": "In our tests on 44 magnetic insulators of 3d metals, HSE06 missed the measured gap, mostly an edge of absorption, by 0.7 eV on average, and was usually too wide."}, "notes": ["Excitations within a partly filled d shell can absorb light far below this gap.", "Coordinates of k are in the reciprocal axes of the conventional cell.", "The remaining notes are on the crystal's structure and ground state.", "r²SCAN+U can choose the wrong magnetic order, or give one to a crystal that really has none."], "structure": {"cell": {"a": 7.323, "b": 7.58, "c": 9.396, "beta": 111.93}, "sites": [["Ca", "2a", 0, 0, 0], ["Ni", "2b", 0.5, 0, 0], ["Ni", "4e", 0.3154, 0.1272, 0.4751], ["P", "4e", 0.0968, 0.0663, 0.7029], ["P", "4e", 0.3802, 0.7049, 0.1915], ["O", "4e", 0.1093, 0.5262, 0.8054], ["O", "4e", 0.1212, 0.1934, 0.5873], ["O", "4e", 0.173, 0.623, 0.1749], ["O", "4e", 0.2269, 0.1196, 0.8693], ["O", "4e", 0.3307, 0.6212, 0.6065], ["O", "4e", 0.4713, 0.5765, 0.1125], ["O", "4e", 0.4903, 0.7133, 0.3643]], "relaxed_in": "r²SCAN+U (U = 2.4 eV on Ni)", "starting_structure": "a calculated one from the Materials Project"}, "values": {"band_gap_eV": 5.56, "gap_type": "indirect, but nearly direct", "valence_top_at": "zone-boundary point k = (0.5, 0, 0)", "conduction_bottom_at": "zone-boundary point k = (0.5, 0, −0.5)", "least_direct_gap_eV": 5.59, "least_direct_gap_at": "zone-boundary point k = (0.5, 0.5, −0.5)", "sizes_of_the_largest_moments_within_atomic_spheres_μB": {"Ni": 1.75}}, "measured": ["Measured: ordered moment 1.96 μB (monoclinic trimer chain, for Ni, 1.5 K, powder neutron diffraction).", "Measured: ordered moment 1.98 μB (monoclinic trimer chain, for Ni, 1.5 K, powder neutron diffraction)."], "ground_state": {"method": "r²SCAN+U", "program": "dft", "energy_above_hull_meV_per_atom": 0, "band_gap_eV": 4.28, "magnetic_order": "antiferromagnetic"}, "run_times": {"this_property": ["HSE06 single point with band energies (44 atoms, 18 k-points, bands at 7 k-points, spin-polarised): 2.1 min on 32 vCPUs (AMD EPYC)."]}}